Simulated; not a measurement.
{"title": "A matched pair for the selective deposition of Mo: MoO₂Cl₂, with SiMe₃(NMe₂) as the inhibitor, on Mo(110) and on hydroxylated cristobalite", "precursor": "MoO₂Cl₂ [dichlorodioxomolybdenum]", "inhibitor": "SiMe₃(NMe₂) [(dimethylamino)trimethylsilane]", "co-reactant": "H₂ [hydrogen]", "series": ["Selective deposition: MoO₂Cl₂ [dichlorodioxomolybdenum], after SiMe₃(NMe₂) [(dimethylamino)trimethylsilane], on two surfaces. The first is bare Mo(110), and the second is each member in turn"], "method": "Plane-wave PAW DFT, on periodic slabs. Learned potentials quenched any glass and proposed the poses and paths, and r²SCAN+rVV10 refined the lowest, so it gives the structures, bond lengths and charges. The other functionals' energies are single points on those structures, with hybrids only where the slab has a gap. A lower pose or path may exist, and only a few sorts of first reaction were searched. On a layer those were up to three sorts at what is left of the surface, and one attack on the inhibitor.", "known_errors": "Such calculations failed our test of whether they predict a measured selectivity. A kinetic rule, which we fixed beforehand, turned their energies into a call of growth on one surface, on the other, or with no selectivity. It was right for 22 of 50 published cases (44%), where always saying “no selectivity” is right for 25. Of the 25 selective cases it got 6 and had 3 backwards, and it called 9 of the other 25 selective. Where all the functionals agreed it was right for 19 of 38. On 24 further cases it got 11, as does that same guess. This tests the slabs, the energies and that rule together, and says nothing of any one energy's accuracy. The simpler comparisons of rates that are given here weren't tested themselves, and neither they nor the methods' agreement should be read as a forecast of whether or where a film grows. Each surface is one small, ideal patch, which is taken to stay as it is. A rate is that of the most reactive site that was found, however scarce, so a face with few such sites can seem as reactive as one with many. Steps, grain boundaries, dirt, later reactions, the precursor's decomposition in the gas and the growth of nuclei are left out, so a ratio of first steps' rates isn't a film's selectivity. This method's transition states missed our check against measurements: r²SCAN+rVV10 put 18 of 19, mostly of small molecules on silicon and metals, lower against the gas than experiments do, and was off by 0.38 eV on average (76% of their mean size, or 3.7 decades in a rate at 250 °C), and rev-vdW-DF2 by 0.30 eV (59%). A second check judged r²SCAN+rVV10's mean errors by pass marks that we fixed beforehand. Its measurements are mostly of small molecules, and its desorptions mostly of weakly bound ones, near 200 K. The 55 free-energy barriers to desorption from metals were 22% off, mostly too high, which passes, but is no better than guessing one value for all (rev-vdW-DF2 was 30% off, mostly too low, and misses). Without Au and Ag r²SCAN+rVV10's error is 32%, which would miss. The 31 on bare oxides and graphite were 18% off, which passes (rev-vdW-DF2 was 29% off, and misses). The 20 prefactors of desorption were 1.5 decades off, mostly too high, which only just passes, but is no better than guessing one value for all. The 16 free-energy barriers to a first reaction on metals were 26% off, mostly too low, which misses (rev-vdW-DF2 was 26% off, mostly too low, and misses). The 14 free-energy barriers to a layer's decomposition on metals were 51% off, mostly too high, which misses, and is no better than guessing one value for all (rev-vdW-DF2 was 50% off, and misses). The worst was four times too high, in a perfect layer that left its fragments no free site, and 3 more layers gave no value. The 10 chances that a precursor reacts at a collision were 4.2 decades off, too high in 8, which misses, and is no better than guessing one value for all (rev-vdW-DF2 was 4.0 decades off, too high in 8, and misses). About half of those references are our estimates from the dose that saturates a face, whereas the calculation is for its best site. The 12 chances that H₂ or CH₄ reacts at a collision with a metal were 1.6 decades off, too high in 12, which passes (rev-vdW-DF2 was 1.0 decades off, too high in 10, and passes). The 43 full layers' densities were 27% off, which misses. On metals the outcome was right for 42 of 43 molecules that react on heating, and 18 of 27 that leave whole, which misses. Another 5 of its slowest cases hadn't ended. No rate was checked for a precursor of Mo, Ru or Hf, on a native oxide, or for any precursor on a layer.", "definitions": "Energies are electronic ones, in eV, with no zero-point term. A binding energy, a top and a reaction energy count from the surface and the molecule apart, and are negative where they lie lower. A reaction's top is its highest saddle, or what stands in for one, and its products may lie higher still. Its barrier is that top above the whole molecule's bound state, as it's given. No barrier was searched between that state and the gas or a path's start, so the desorption barrier is taken as the binding's size. A reaction's values are those of the site where its path was followed, and its product may lie lower at another. A table of the fastest reaction's rates takes each method's own fastest at each temperature. But on a layer each reaction's way in from the gas was followed too, and gives the top where it's the harder step. A layer's loss counts from the intact layer, with any co-reactant apart. It's that of one of the better-held molecules, so a weaker one may go sooner, and the last ones later. A method that has no value for it is given r²SCAN+rVV10's in the fates. Those and the uptakes are a freshly dosed layer's, before any co-reactant. A star marks what is bound to the surface, and ·H a molecule or ligand that has taken up a hydrogen.", "rates": {"about": "Rates are by transition-state theory, from each named method's energies on r²SCAN+rVV10's structures, with a value for each temperature. The spread is the range of the methods' logarithms. rev-vdW-DF2 and optB88-vdW are close kin, so their agreement shows little. Gases are ideal, with their translation, rigid rotation, symmetry number and spin. Calculated vibrations are r²SCAN+rVV10's harmonic ones, of the whole molecule and of the surface's light atoms that it engages. A small imaginary one counts as real, and any under 50 cm⁻¹ is raised to that. Vibrations from the clean face are r²SCAN+rVV10's harmonic ones for the same sort of state without the inhibitor, so they leave out any entropy that crowding takes. Estimated vibrations come from a rule of ours, which turns a gas's rigid motions into soft vibrations and is fitted to calculated ones, so their prefactors are only typical ones. On 919 calculated states, most of them outside that fit, it misses the free energy's thermal part by 12% on average (about 13-fold in a rate at 280 °C), and by far more with bulky ligands, so it's shifted to match a like calculated state where there is one. Every site is taken to cover 0.2 nm², to match the calculated one, to ignore its neighbours and to trap each molecule that strikes it while it's empty. Desorption follows from that by detailed balance. “At once” marks a constant over kT/h, about 10¹³ s⁻¹, where this theory fails and no spread is given. A reaction's rate is how fast an unreacted site is converted for good, if that were its only reaction. A product can fall back until its by-product leaves, or until a further step uses it up, which is assumed to take a second. Only the time that a site spends unreacted is counted, so a rate can exceed that step's. A reaction with no barrier, whose product lies below the bound molecule, is taken straight from the gas, with no wait as that molecule, so its rate is an upper limit. A layer's group that leaves as a molecule counts as lost only once it's in the gas. An H atom that splits off an arriving molecule on a metal is assumed not to return. The rate includes the wait for a molecule, so it can't exceed the collisions, and methods that all reach that limit may still differ on the barrier. Tunnelling, other conformers and a weakly bound molecule's free gliding are left out, so the spread isn't the whole error. These are single steps on an ideal face, and not rates of growth.", "celsius": [250, 400, 550], "pressures_Pa": {"precursor": 10, "inhibitor": 100, "co-reactant": 100}}, "surfaces": {"Mo(110)": {"is": "bare Mo(110)", "work_function_eV": {"r²SCAN+rVV10": 4.74}}, "hydroxylated cristobalite": {"is": "α-cristobalite SiO₂(101) with 4.9 single silanols per nm²", "slab's_band_edges_from_the_vacuum_eV": {"r²SCAN+rVV10": {"highest_filled": -8.31, "lowest_empty": -1.59}, "HSE06-D3(BJ)": {"highest_filled": -9.17, "lowest_empty": -1.4}}}}, "precursor_on_the_clean_surfaces": {"Mo(110)": {"cell": "1.12 nm², 64 atoms before the gas, 3×3 k-points and 540 eV", "doubts": ["Some of these results are doubtful; see the notes after them."], "whole_molecule": {"held_by": "4 bonds between its Mo and the face's Mo, 4 bonds between its O and the face's Mo and 5 bonds between its Cl and the face's Mo", "shortest_distances_Å": {"its Mo to the face's Mo": 2.39, "its O to the face's Mo": 1.91, "its Cl to the face's Mo": 2.51}, "its_most_stretched_bond": "Mo–Cl, by 27%", "bader_charge_of_the_bound_molecule_e": -2.42, "binding_energy_eV": {"r²SCAN+rVV10": -5.06, "rev-vdW-DF2": -4.54, "optB88-vdW": -4.52, "spread": "0.54 eV (11%)"}, "vibrations": "calculated", "desorption": {"log10_prefactor_per_second_at_400_C": 17.6, "log10_rate_constant_per_second": {"r²SCAN+rVV10": [-30.1, -19.5, -12.7], "rev-vdW-DF2": [-25.1, -15.5, -9.5], "optB88-vdW": [-24.9, -15.4, -9.4], "spread": [5.2, 4.1, 3.3]}}}, "fastest_reaction_by_r²SCAN+rVV10_at_400_C": {"equation": "MoO₂Cl₂ → MoO₂Cl* + Cl*", "doubts": ["Some of these results are doubtful; see the notes after them."], "sort": "scission of its Mo–Cl bond", "bader_charge_of_the_gas's_atoms_at_its_end_e": -2.71, "reaction_energy_eV": {"r²SCAN+rVV10": -5.98, "rev-vdW-DF2": -5.35, "optB88-vdW": -5.3, "spread": "0.68 eV (11%)"}, "vibrations": "calculated", "notes_on_the_results": {"doubts": ["No barrier was found on the path to its product, so its rate is an upper limit.", "Its reaction energy is that of a lower form of the product, to which no way was calculated."]}}, "log10_rate_of_the_fastest_reaction_per_site_per_second": {"r²SCAN+rVV10": [4.2, 4.2, 4.1], "rev-vdW-DF2": [4.2, 4.2, 4.1], "optB88-vdW": [4.2, 4.2, 4.1], "spread": [0.0, 0.0, 0.0]}, "other_reactions": [{"equation": "MoO₂Cl₂ → MoOCl* + O* + Cl*, in which further bonds part too", "doubts": ["Some of these results are doubtful; see the notes after them."], "r²SCAN+rVV10": {"top_eV": -5.16, "reaction_energy_eV": -6.15}, "notes_on_the_results": {"doubts": ["Another proposed path, which might be lower, came to nothing in DFT.", "One of its bonds parts where no saddle was located, so its saddle is that of another stage.", "Bonds other than its own changed too, and the energies include that."]}}], "notes_on_the_results": {"doubts": ["The bound molecule has a bond far longer than in the gas (Mo–Cl, by 27%), so it's only loosely called whole.", "The single point of the bound molecule has a force of 0.18 eV/Å, where the run that made its structure had 0.02. That run had no spin, and the single point has moments."]}}, "hydroxylated cristobalite": "It isn't given here."}, "inhibitor_on_the_clean_surfaces": {"Mo(110)": {"cell": "1.12 nm², 64 atoms before the gas, 3×3 k-points and 510 eV", "whole_molecule": {"held_by": "1 bond between its N and the face's Mo", "shortest_distances_Å": {"its N to the face's Mo": 2.45}, "its_most_stretched_bond": "Si–N, by 5%", "bader_charge_of_the_bound_molecule_e": -0.12, "binding_energy_eV": {"r²SCAN+rVV10": -1.33, "rev-vdW-DF2": -1.1, "optB88-vdW": -1.15, "spread": "0.23 eV (17%)"}, "vibrations": "calculated", "desorption": {"log10_prefactor_per_second_at_400_C": 18.3, "log10_rate_constant_per_second": {"r²SCAN+rVV10": [6.1, 8.9, 10.6], "rev-vdW-DF2": [8.4, 10.6, 12.0], "optB88-vdW": [7.9, 10.3, 11.7], "spread": [2.3, 1.7, 1.4]}}}, "fastest_reaction_by_r²SCAN+rVV10_at_400_C": {"equation": "SiMe₃(NMe₂) → C₅H₁₄NSi* + H*, by C–H scission", "doubts": ["Some of these results are doubtful; see the notes after them."], "sort": "scission of one of its C–H bonds", "lengths_at_its_top_Å": {"C–H, parting": 1.43}, "bader_charge_of_the_gas's_atoms_at_its_end_e": -1.11, "barrier_eV": {"r²SCAN+rVV10": 0.41, "rev-vdW-DF2": 0.4, "optB88-vdW": 0.48, "spread": "0.08 eV (20%)"}, "top_eV": {"r²SCAN+rVV10": -0.92, "rev-vdW-DF2": -0.7, "optB88-vdW": -0.67, "spread": "0.25 eV (27%)"}, "reaction_energy_eV": {"r²SCAN+rVV10": -2.35, "rev-vdW-DF2": -2.03, "optB88-vdW": -1.97, "spread": "0.38 eV (16%)"}, "vibrations": "calculated", "log10_prefactor_per_second_at_400_C": 12.0, "notes_on_the_results": {"doubts": ["By r²SCAN+rVV10 at 400 °C its H could return within a second, so its rate holds only if that H is carried off.", "Its reaction energy is that of a lower form of the product, to which no way was calculated."]}}, "log10_rate_of_the_fastest_reaction_per_site_per_second": {"r²SCAN+rVV10": [5.3, 5.2, 4.7], "rev-vdW-DF2": [5.3, 4.4, 3.5], "optB88-vdW": [5.2, 4.2, 3.3], "spread": [0.1, 1.0, 1.4]}, "other_reactions": [{"equation": "SiMe₃(NMe₂) → SiC₄H₁₂N* + CH₃*", "doubts": ["Some of these results are doubtful; see the notes after them."], "r²SCAN+rVV10": {"top_eV": -0.85, "reaction_energy_eV": -2.36}, "notes_on_the_results": {"doubts": ["At 400 °C its product mostly falls back.", "Its reaction energy is that of a lower form of the product, to which no way was calculated."]}}, {"equation": "SiMe₃(NMe₂) → SiMe₃* + NMe₂*", "doubts": ["Some of these results are doubtful; see the notes after them."], "r²SCAN+rVV10": {"reaction_energy_eV": -2.42}, "notes_on_the_results": {"doubts": ["No path was found.", "On its path the molecule comes near its periodic image, so the values include that contact."]}}]}, "hydroxylated cristobalite": {"cell": "1.63 nm², 112 atoms before the gas, 1×1 k-points and 540 eV", "whole_molecule": {"held_by": "1 hydrogen bond between its N and the face's H", "shortest_distances_Å": {"its N to the face's H": 1.57}, "bader_charge_of_the_bound_molecule_e": 0.11, "binding_energy_eV": {"r²SCAN+rVV10": -1.02, "rev-vdW-DF2": -0.97, "optB88-vdW": -1.18, "HSE06-D3(BJ)": -1.05, "ωB97M-V": -0.98, "spread": "0.21 eV (21%)"}, "vibrations": "calculated", "desorption": {"log10_prefactor_per_second_at_400_C": 17.8, "log10_rate_constant_per_second": {"r²SCAN+rVV10": [9.1, 11.1, 12.3], "rev-vdW-DF2": [9.6, 11.5, 12.6], "optB88-vdW": [7.5, 9.9, 11.3], "HSE06-D3(BJ)": [8.8, 10.8, 12.1], "ωB97M-V": [9.5, 11.4, 12.5], "spread": [2.1, 1.6, 1.3]}}}, "fastest_reaction_by_r²SCAN+rVV10_at_400_C": {"equation": "O–H* + SiMe₃(NMe₂) → O–SiMe₃* + HNMe₂", "sort": "exchange of its NMe₂ with the face's O–H", "lengths_at_its_top_Å": {"O–H, parting": 2.14, "H–N, forming": 1.02, "Si–O, forming": 2.27}, "barrier_eV": {"r²SCAN+rVV10": 0.56, "rev-vdW-DF2": 0.61, "optB88-vdW": 0.59, "HSE06-D3(BJ)": 0.63, "ωB97M-V": 0.49, "spread": "0.14 eV (25%)"}, "top_eV": {"r²SCAN+rVV10": -0.46, "rev-vdW-DF2": -0.36, "optB88-vdW": -0.59, "HSE06-D3(BJ)": -0.42, "ωB97M-V": -0.48, "spread": "0.23 eV (50%)"}, "reaction_energy_with_the_by_product_in_the_gas_eV": {"r²SCAN+rVV10": -0.92, "rev-vdW-DF2": -0.83, "optB88-vdW": -0.96, "HSE06-D3(BJ)": -1.0, "ωB97M-V": -0.92, "spread": "0.17 eV (18%)"}, "desorption_barrier_of_the_by_product_eV": {"r²SCAN+rVV10": 0.31, "rev-vdW-DF2": 0.23, "optB88-vdW": 0.36, "HSE06-D3(BJ)": 0.28, "ωB97M-V": 0.33, "spread": "0.13 eV (42%)"}, "vibrations": "calculated", "log10_prefactor_per_second_at_400_C": 11.4}, "log10_rate_of_the_fastest_reaction_per_site_per_second": {"r²SCAN+rVV10": [1.3, 0.7, 0.3], "rev-vdW-DF2": [0.4, 0.0, -0.3], "optB88-vdW": [2.6, 1.7, 1.2], "HSE06-D3(BJ)": [0.9, 0.4, 0.1], "ωB97M-V": [1.5, 0.9, 0.5], "spread": [2.2, 1.7, 1.5]}}}, "inhibitor_layers": {"Mo(110)": {"form": "a layer of SiC₅H₁₄N from SiMe₃(NMe₂), held by C–Mo and N–Mo bonds (SiMe₃(NMe₂) → SiC₅H₁₄N* + ½ H₂)", "molecules_in_the_cell": 3, "molecules_per_nm2": 2.0, "height_Å": 5.5, "bonds_to_the_face": {"C–Mo": {"for_each_molecule": 2.3, "mean_Å": 2.36}, "N–Mo": {"for_each_molecule": 1.0, "mean_Å": 2.44}}, "share_of_the_face_hidden_from_above": 0.82, "widest_opening_from_above_Å": 1.9, "widest_opening_with_one_missing_Å": 7.2, "energy_of_adding_the_first_eV": {"r²SCAN+rVV10": -1.64, "rev-vdW-DF2": -1.46, "optB88-vdW": -1.42, "spread": "0.22 eV (13%)"}, "loss_by_heat": {"equation": "C₅H₁₄NSi* → CH₂* + C₄H₁₂NSi*", "doubts": ["Only the scission of one of each molecule's Si–C bonds was searched. Its other bonds may part far sooner.", "Some of these results are doubtful; see the notes after them."], "top_eV": {"r²SCAN+rVV10": 0.28, "rev-vdW-DF2": 0.26, "optB88-vdW": 0.36, "spread": "0.10 eV (36%)"}, "reaction_energy_eV": {"r²SCAN+rVV10": -0.34, "rev-vdW-DF2": -0.27, "optB88-vdW": -0.13, "spread": "0.21 eV (62%)"}, "vibrations": "calculated and estimated", "log10_rate_of_crossing_its_top_per_molecule_per_second": {"r²SCAN+rVV10": [10.1, 10.6, 11.0], "rev-vdW-DF2": [10.3, 10.8, 11.1], "optB88-vdW": [9.4, 10.1, 10.5], "spread": [0.9, 0.7, 0.6]}, "notes_on_the_results": {"doubts": ["By r²SCAN+rVV10 at 400 °C its product mostly falls back, so its rate of crossing is an upper limit on its decomposing by this path.", "In C₅H₁₄NSi* → CH₂* + C₄H₁₂NSi* nothing was followed to the gas. Its products lie where the path ended, which may be far above their lowest places. So the molecule may decompose nearly as fast as it crosses that top."]}}, "loss_by_H₂": {"equation": "C₅H₁₄NSi* + H₂ → SiMe₃(NMe₂) + H*", "doubts": ["Some of these results are doubtful; see the notes after them."], "reaction_energy_with_the_by_product_in_the_gas_eV": {"r²SCAN+rVV10": 0.46, "rev-vdW-DF2": 0.46, "optB88-vdW": 0.58, "spread": "0.12 eV (26%)"}, "vibrations": "calculated", "notes_on_the_results": {"doubts": ["Its path passes through a minimum at -1.47 eV in r²SCAN+rVV10, and its rate includes the wait there, with another state's vibrations standing in for that minimum's.", "This is of H₂'s binding. The bound molecule has a bond far longer than in the gas (H–H, by 25%), so it's only loosely called whole.", "The layer is crowded, in that its weakest molecule gains 0.4 eV less than a lone one in r²SCAN+rVV10. Any one molecule's loss can relieve that, so a fast loss may only thin the layer."]}}}, "hydroxylated cristobalite": {"form": "a layer of SiC₃H₉ from SiMe₃(NMe₂), held by Si–O bonds, in place of some of the face's H (SiMe₃(NMe₂) + H* → SiC₃H₉* + C₂H₇N)", "molecules_in_the_cell": 4, "molecules_per_nm2": 2.5, "height_Å": 3.4, "bonds_to_the_face": {"Si–O": {"for_each_molecule": 1.0, "mean_Å": 1.67}}, "share_of_the_face_hidden_from_above": 0.76, "widest_opening_from_above_Å": 2.5, "widest_opening_with_one_missing_Å": 5.7, "face's_protons_left_in_the_cell": {"O–H": 4}, "energy_of_adding_the_first_eV": {"r²SCAN+rVV10": -1.01, "rev-vdW-DF2": -0.94, "optB88-vdW": -1.08, "HSE06-D3(BJ)": -1.1, "ωB97M-V": -1.03, "spread": "0.16 eV (16%)"}, "loss_by_heat": {"equation": "C₃H₉OSi* + H* → C₃H₁₀OSi", "reaction_energy_with_the_by_product_in_the_gas_eV": {"r²SCAN+rVV10": 5.28, "rev-vdW-DF2": 4.84, "optB88-vdW": 5.2, "HSE06-D3(BJ)": 5.39, "ωB97M-V": 5.31, "spread": "0.55 eV (10%)"}, "vibrations": "calculated", "log10_rate_per_molecule_per_second": {"r²SCAN+rVV10": [-31.3, -20.2, -13.3], "rev-vdW-DF2": [-27.0, -16.9, -10.6], "optB88-vdW": [-30.5, -19.7, -12.8], "HSE06-D3(BJ)": [-32.3, -21.1, -13.9], "ωB97M-V": [-31.5, -20.4, -13.4], "spread": [5.3, 4.2, 3.3]}, "notes_on_the_results": {"doubts": ["Its energy rises all the way to its products, with no transition state."]}}}}, "precursor_on_a_full_layer": {"hydroxylated cristobalite": {"cell": "1.63 nm², with 160 atoms in the slab and its layer, 1×1 k-points and a cutoff of 540 eV", "whole_molecule": {"held_by": "hydrogen bonding of its O to the face's H", "shortest_distances_Å": {"its O to the face's H": 1.94}, "height_of_its_Mo_above_the_undisturbed_layer's_highest_heavy_atom_Å": 1.1, "bader_charge_of_the_bound_molecule_e": -0.01, "binding_energy_eV": {"r²SCAN+rVV10": -0.41, "rev-vdW-DF2": -0.3, "optB88-vdW": -0.48, "HSE06-D3(BJ)": -0.54, "ωB97M-V": -0.42, "spread": "0.24 eV (59%)"}, "vibrations": "estimated", "desorption": {"log10_rate_constant_per_second": {"r²SCAN+rVV10": ["at once", "at once", "at once"], "rev-vdW-DF2": ["at once", "at once", "at once"], "optB88-vdW": ["at once", "at once", "at once"], "HSE06-D3(BJ)": [12.6, "at once", "at once"], "ωB97M-V": ["at once", "at once", "at once"]}}}, "fastest_reaction_by_r²SCAN+rVV10_at_400_C": {"equation": "O–H* + MoO₂Cl₂ → O–MoO₂Cl* + HCl", "sort": "exchange of its Cl with the face's O–H", "lengths_at_its_top_Å": {"O–H, parting": 1.08, "H–Cl, forming": 1.72, "Mo–O, forming": 1.99}, "barrier_eV": {"r²SCAN+rVV10": 0.96, "rev-vdW-DF2": 1.05, "optB88-vdW": 1.03, "HSE06-D3(BJ)": 1.04, "ωB97M-V": 1.01, "spread": "0.09 eV (9%)"}, "top_eV": {"r²SCAN+rVV10": 0.54, "rev-vdW-DF2": 0.75, "optB88-vdW": 0.55, "HSE06-D3(BJ)": 0.5, "ωB97M-V": 0.59, "spread": "0.25 eV (46%)"}, "reaction_energy_with_the_by_product_in_the_gas_eV": {"r²SCAN+rVV10": 0.07, "rev-vdW-DF2": 0.22, "optB88-vdW": 0.02, "HSE06-D3(BJ)": -0.09, "ωB97M-V": -0.03, "spread": "0.31 eV"}, "desorption_barrier_of_the_by_product_eV": "The products lie under 0.1 eV higher apart than where the path ended, which may be a strained state.", "vibrations": "calculated and estimated", "log10_prefactor_per_second_at_400_C": 10.6}, "log10_rate_of_the_fastest_reaction_per_site_per_second": {"r²SCAN+rVV10": [-7.1, -5.9, -5.2], "rev-vdW-DF2": [-9.1, -7.5, -6.5], "optB88-vdW": [-7.1, -6.0, -5.2], "HSE06-D3(BJ)": [-6.7, -5.6, -4.9], "ωB97M-V": [-7.6, -6.3, -5.5], "spread": [2.4, 1.9, 1.6]}, "other_reactions": [{"equation": "O–[C₃H₉Si]* + MoO₂Cl₂ → O–MoOCl₂(O[C₃H₉Si])*, where the inhibitor's group is in square brackets", "r²SCAN+rVV10": {"top_eV": 1.43}}]}}, "precursor_on_a_layer_with_one_molecule_missing": {"Mo(110)": {"note": "These take the layer as given, though r²SCAN+rVV10 doesn't show it to stay at 250 or 400 or 550 °C.", "cell": "1.54 nm², with 130 atoms in the slab and its layer, 2×2 k-points and a cutoff of 540 eV", "not_searched": ["No further reaction was searched, since in the learned potential the precursor reacts freely with the face itself."], "whole_molecule": {"held_by": "bonding of its Mo to the face's Mo, bonding of its O to the face's Mo and bonding of its Cl to the face's Mo", "shortest_distances_Å": {"its Mo to the face's Mo": 2.47}, "height_of_its_Mo_above_the_undisturbed_layer's_highest_heavy_atom_Å": -2.9, "bader_charge_of_the_bound_molecule_e": -2.63, "binding_energy_eV": {"r²SCAN+rVV10": -5.57, "rev-vdW-DF2": -5.04, "optB88-vdW": -5.07, "spread": "0.53 eV (10%)"}, "vibrations": "estimated", "desorption": {"log10_prefactor_per_second_at_400_C": 18.2, "log10_rate_constant_per_second": {"r²SCAN+rVV10": [-34.4, -22.7, -15.3], "rev-vdW-DF2": [-29.3, -18.7, -12.0], "optB88-vdW": [-29.6, -18.9, -12.2], "spread": [5.1, 4.0, 3.3]}}}, "fastest_reaction_by_r²SCAN+rVV10_at_400_C": {"equation": "MoO₂Cl₂ → MoO₂Cl* + Cl*", "doubts": ["Some of these results are doubtful; see the notes after them."], "sort": "scission of its Mo–Cl bond", "reaction_energy_eV": {"r²SCAN+rVV10": -5.44, "rev-vdW-DF2": -4.91, "optB88-vdW": -4.96, "spread": "0.53 eV (10%)"}, "vibrations": "from the clean face and estimated", "notes_on_the_results": {"doubts": ["No barrier was found on the path to its product. By r²SCAN+rVV10 at 400 °C its product mostly falls back, so its rate rests on the assumed further step, and would be higher if that is quicker, as when its parts move apart on the metal or one of them desorbs.", "That nothing hinders its way from the gas is the learned potential's finding alone."]}}, "log10_rate_of_the_fastest_reaction_per_site_per_second": {"r²SCAN+rVV10": [-1.2, -1.0, -0.8], "rev-vdW-DF2": [-1.2, -0.9, -0.8], "optB88-vdW": [-1.1, -0.8, -0.7], "spread": [0.1, 0.2, 0.1]}}, "hydroxylated cristobalite": {"cell": "1.63 nm², with 148 atoms in the slab and its layer, 1×1 k-points and a cutoff of 540 eV", "whole_molecule": {"held_by": "bonding of its Mo to the face's O and hydrogen bonding of its O to the face's H", "shortest_distances_Å": {"its O to the face's H": 1.93, "its Mo to the face's O": 2.33}, "height_of_its_Mo_above_the_undisturbed_layer's_highest_heavy_atom_Å": -0.7, "bader_charge_of_the_bound_molecule_e": -0.06, "binding_energy_eV": {"r²SCAN+rVV10": -0.77, "rev-vdW-DF2": -0.58, "optB88-vdW": -0.81, "HSE06-D3(BJ)": -0.84, "ωB97M-V": -0.74, "spread": "0.26 eV (34%)"}, "vibrations": "estimated", "desorption": {"log10_prefactor_per_second_at_400_C": 18.1, "log10_rate_constant_per_second": {"r²SCAN+rVV10": [10.7, 12.4, "at once"], "rev-vdW-DF2": [12.6, "at once", "at once"], "optB88-vdW": [10.4, 12.1, 13.2], "HSE06-D3(BJ)": [10.1, 11.9, 13.0], "ωB97M-V": [11.1, 12.7, "at once"], "spread": [2.5, null, null]}}}, "fastest_reaction_by_r²SCAN+rVV10_at_400_C": {"equation": "O–H* + MoO₂Cl₂ → O–MoO₂Cl* + HCl", "sort": "exchange of its Cl with the face's O–H", "lengths_at_its_top_Å": {"O–H, parting": 1.4, "H–Cl, forming": 1.41, "Mo–O, forming": 1.98}, "barrier_eV": {"r²SCAN+rVV10": 0.84, "rev-vdW-DF2": 0.79, "optB88-vdW": 0.82, "HSE06-D3(BJ)": 0.85, "ωB97M-V": 0.94, "spread": "0.15 eV (18%)"}, "top_eV": {"r²SCAN+rVV10": 0.07, "rev-vdW-DF2": 0.21, "optB88-vdW": 0.01, "HSE06-D3(BJ)": 0.01, "ωB97M-V": 0.21, "spread": "0.20 eV"}, "reaction_energy_with_the_by_product_in_the_gas_eV": {"r²SCAN+rVV10": -0.09, "rev-vdW-DF2": -0.01, "optB88-vdW": -0.17, "HSE06-D3(BJ)": -0.23, "ωB97M-V": -0.1, "spread": "0.22 eV"}, "desorption_barrier_of_the_by_product_eV": {"r²SCAN+rVV10": 0.17, "rev-vdW-DF2": 0.08, "optB88-vdW": 0.17, "HSE06-D3(BJ)": 0.11, "ωB97M-V": 0.18, "spread": "0.10 eV (59%)"}, "vibrations": "calculated and estimated", "log10_prefactor_per_second_at_400_C": 13.2}, "log10_rate_of_the_fastest_reaction_per_site_per_second": {"r²SCAN+rVV10": [-1.4, -1.3, -1.2], "rev-vdW-DF2": [-2.7, -2.4, -2.1], "optB88-vdW": [-0.8, -0.9, -0.9], "HSE06-D3(BJ)": [-0.9, -0.9, -0.9], "ωB97M-V": [-2.7, -2.4, -2.1], "spread": [1.9, 1.5, 1.2]}, "other_reactions": [{"equation": "O–[C₃H₉Si]* + MoO₂Cl₂ → O–MoOCl₂(O[C₃H₉Si])*, where the inhibitor's group is in square brackets", "r²SCAN+rVV10": {"top_eV": 1.33, "reaction_energy_eV": -0.5}}]}}, "comparison": {"about": "These are calculated steps on ideal slabs, and no forecast of whether or where a film grows, even where the methods agree. A rule that we built on such steps called 22 of 50 published cases of selective deposition rightly (44%), where always saying “no selectivity” gets 25. What follows comes from the same states as the rates above. The precursor's uptake is how often an empty site gains it for at least a second. Where the bound molecule stays that long, every collision is assumed to count, less any that a calculated saddle before that state turns back. Otherwise it's the collisions times the chance of its likeliest reaction that leaves its central atom there. It has a range where a product can fall back or carry that atom off, or where the whole molecule, if it ignored its neighbours, would fill most sites but leaves within a second, as the further step that uses that state up takes a second or no time. Where r²SCAN+rVV10 has a by-product leave within that second, its calculated exit is the further step, and gives no range. By our own criterion the inhibitor stays where a lone molecule takes the layer's form within 100 s at 100 Pa, and then can't return to the gas within a second. A form that loses an H to a metal, or an acidic one to a bare metallic nitride's N or a metal's adsorbed O (whose hop to the metal is assumed), stays instead unless it's over 0.2 eV uphill in free energy, with that H adsorbed or gone as H₂ at 0.1 Pa, and always where we lack the H's energy. The layer is then taken to be complete, unless heat removes one of its molecules, or takes one over the top of a scission on a metal (other than a β hydrogen's), within a second, which may only thin it, and the precursor then has no rate. Nor has it where a form that wouldn't last crosses such a top, or loses one of two fragments other than H, sooner than it returns to the gas. Otherwise, where no form stays the surface is taken to be clean, though a few molecules may still break there, and where only another form does, whose layer wasn't calculated, the precursor has no rate. A layer is full by our own cut-off on what a further molecule gains, and a missing molecule's site is as it was before the inhibitor came. Further bonds, cross-links and reactions of a molecule's leftover ligands are left out, and only a few sorts of loss were searched. A form that has given off a by-product is assumed not to return, though on a hydroxylated oxide it might, by taking a neighbouring OH's proton.", "the_inhibitor's_fate": {"Mo(110)": {"note": "These leave out a possible way of decomposing, which wasn't searched.", "r²SCAN+rVV10": ["thins or decomposes", "thins or decomposes", "thins or decomposes"], "rev-vdW-DF2": ["thins or decomposes", "thins or decomposes", "thins or decomposes"], "optB88-vdW": ["thins or decomposes", "thins or decomposes", "thins or decomposes"]}, "hydroxylated cristobalite": {"r²SCAN+rVV10": ["stays", "stays", "stays"], "rev-vdW-DF2": ["stays", "stays", "stays"], "optB88-vdW": ["stays", "stays", "stays"], "HSE06-D3(BJ)": ["stays", "stays", "stays"], "ωB97M-V": ["stays", "stays", "stays"]}}, "at_400_C": {}}, "run_times": {"about": "Measured hours of all the calculations that this pair draws on, most of which other records share. A card is a GPU.", "programs": ["dft", "dft", "PET-MAD-S 1.6.0", "dft-python", "simple-dftd3 1.7"], "r²SCAN+rVV10": {"core_hours": 1379.21}, "rev-vdW-DF2": {"core_hours": 122.95}, "optB88-vdW": {"core_hours": 117.52}, "HSE06-D3(BJ)": {"core_hours": 47.57, "card_hours": 0.01}, "ωB97M-V": {"core_hours": 115.02, "card_hours": 0.02}, "searches, and other runs": {"core_hours": 454.42, "card_hours": 0.16}}}